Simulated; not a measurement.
{"formula": "LaZnAsO", "space_group": "R-3m", "property": "relaxed structure and formation energy", "method": {"name": "r²SCAN", "program": "dft", "known_error": "On compounds other than oxides and halides in our tests, it missed measured formation enthalpies by 0.06 eV per atom and volumes by 1.6% on average. Its competing phases and elements may have used one too. Put on one zero, their energies agreed within 0.13 meV per atom in nine of ten, but about one magnetic run in fifty ended in another state."}, "notes": ["A learned potential took the relaxation's first steps, and DFT finished it. No distortion of lower symmetry was looked for, except any that an order of spins or orbitals brings, so the crystal may be unstable against one.", "The hull is built from a list of measured and predicted phases of these elements, in the same method. Most of those were relaxed by a learned potential and then loosely by DFT, which in a few left the potential's cell as it was.", "The gap in r²SCAN is typically 20 to 30% too narrow, by our tests."], "values": {"formation_energy_eV_per_atom": -2.058, "energy_above_hull_meV_per_atom": 27, "cohesive_energy_eV_per_atom": 4.84, "band_gap_eV": 1.25, "gap_is_direct": true, "least_direct_gap_eV": 1.25, "density_g_per_cm3": 6.29, "volume_Å3_per_atom": 19.49, "magnetic_order": "none", "dimensions_of_bonding": 3, "is_polar": false, "nearest_neighbours_Å": {"La–O": 2.39, "Zn–As": 2.48}, "neighbours": {"La": "4 O (1 at 2.39 and 3 at 2.45 Å) and 3 As at 3.20 Å", "Zn": "4 As (3 at 2.48 and 1 at 2.61 Å) and 3 Zn at 3.01 Å [ZnAs₄ tetrahedron]", "As": "4 Zn (3 at 2.48 and 1 at 2.61 Å) and 3 La at 3.20 Å", "O": "4 La (1 at 2.39 and 3 at 2.45 Å)"}, "shortest_distances_of_other_pairs_Å": {"La–Zn": 3.75, "La–La": 3.84}, "lowest_mixture_of_other_formulas": [{"formula": "LaZn3As3", "space_group": "R-3", "share_of_atoms": 0.583, "formation_energy_eV_per_atom": -0.723, "structure_is_by_analogy": true}, {"formula": "La2O3", "space_group": "P-3m1", "share_of_atoms": 0.417, "formation_energy_eV_per_atom": -3.683, "structure_is_from": "the Materials Project"}], "energy_above_that_mixture_meV_per_atom": -103}, "measured": ["Measured on LaZnAsO (tetragonal ZrCuSiAs-type, P4/nmm): band gap 1.5 eV (quoted from earlier work).", "Measured on LaZnAsO (phase not stated): band gap 1.5 eV (approximate)."], "structure": {"cell": {"a": 4.102, "c": 32.097}, "sites": [["La", "6c", 0, 0, 0.1196], ["Zn", "6c", 0, 0, 0.3044], ["As", "6c", 0, 0, 0.3857], ["O", "6c", 0, 0, 0.1941]], "relaxed_in": "r²SCAN", "before_relaxation": {"source": "a calculated one from the Alexandria database", "space_group": "R-3m", "cell": {"a": 4.129, "c": 32.21}, "sites": [["La", "6c", 0, 0, 0.1199], ["Zn", "6c", 0, 0, 0.3044], ["As", "6c", 0, 0, 0.3865], ["O", "6c", 0, 0, 0.194]]}}, "notes_on_the_results": {"notes": ["Through its 3 As and 4 O, La shares edges with 9 La and 3 Zn, and corners with 6 Zn. Through its 4 As, Zn shares edges with 3 La and 3 Zn, and corners with 6 La and 6 Zn (Zn–As–Zn 111°).", "The formation energy is relative to double hcp La, hcp Zn, black As (not its usual form) and O₂ molecules.", "The crystal lies 27 meV per atom above another structure of this formula, one from the Materials Project in space group P4/nmm. That structure has a formation energy of −2.086 eV per atom and 19.1 Å³ per atom, and is listed with 8 atoms in its primitive cell. On its own mesh of k-points, that structure's gap is 0.9 eV in r²SCAN (a full calculation, which looks between those k-points, may find it up to 1 eV narrower, or closed). The Materials Project or the COD lists a sample in that space group.", "The LaZn₃As₃ in the mixture lies 3 meV per atom below a measured form, which is in space group Pnma (COD 4326722).", "No moments survive from a start with parallel spins.", "The band gap is direct, at the zone-boundary point k = (0, 0, 1.5). Here k is in the reciprocal axes of the conventional cell."]}, "run_times": {"relaxation_and_ground_state": ["The learned potential PET-MAD, first guess at the structure, which DFT may not use (8 atoms): 10 s on 4 vCPUs (AMD EPYC).", "r²SCAN single point, 2 runs (8 atoms): 11 s (100 k-points, spin-polarised) and 12 s (338 k-points) on 4 vCPUs (AMD EPYC).", "r²SCAN relaxation (8 atoms, 100 k-points, 6 steps): 11 s on 4 vCPUs (AMD EPYC).", "r²SCAN single point with band energies, 2 runs (8 atoms, 100 k-points): 7 s (bands at 20 k-points) and 9 s (bands at 59 k-points) on 4 vCPUs (AMD EPYC).", "Together these used 4.0 vCPU-minutes."]}}